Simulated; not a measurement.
{"formula": "Hf2Ti3As2", "space_group": "C2/m", "property": "orbital make-up of the electronic states", "method": {"name": "r²SCAN, with Löwdin's projections of the states", "program": "our DFT code", "known_error": "In our tests on 61 crystals, our DFT code and VASP agreed within 0.05 eV on a centre and 1 point on a share nine times in ten, but another choice of orbitals often changes a share by 10 to 60% of itself, and typically moves a centre by 0.1 eV, or by 0.3 for an early metal's d and 0.7 for a metal's p."}, "notes": ["Our DFT code projects the states on free atoms' orbitals, made orthogonal by Löwdin's method, and our own script averages over energy, so counts and shares are approximate.", "A shell's centre is the mean energy of the middle 80% of its filled states, over all its element's atoms, and its marks are the means around their 10% and 90% points. Its count includes its share of the bonds, so a formally empty shell has one too.", "Energies are from the Fermi level, and states are counted down to −17 eV. A shell may have gaps between its marks, so its centre is a mean and needn't be a level. Weight in a distant band can pull a mark far out, and the centre too.", "Densities of states are of both spins, and are converged to about 5%, except beside narrow peaks and in dips. Those at the Fermi level are averaged over about 0.1 eV, so beside a steep edge they take in its tail.", "The rest of the states lies in shells that aren't named, such as most elements' outer s, or in no orbital, as between the atoms. Most metals' empty p shells aren't projected on, so their neighbours' counts and shares take in part of that weight.", "These states are calculated without spin–orbit coupling, which would split Hf 5d.", "The remaining notes are on the crystal's structure and ground state.", "r²SCAN can give a metal moments that are too large, or that the real one lacks, and can choose the wrong order."], "structure": {"cell": {"a": 10.097, "b": 3.632, "c": 7.22, "beta": 111.03}, "sites": [["Hf", "4i", 0.3655, 0, 0.2049], ["Ti", "2a", 0, 0, 0], ["Ti", "4i", 0.1239, 0, 0.4484], ["As", "4i", 0.3382, 0, 0.7863]], "relaxed_in": "r²SCAN", "starting_structure": "a calculated one from the Alexandria database"}, "values": {"filled_shells": {"Hf 5d": {"electrons_per_atom": 3.2, "centre_eV": -1.95, "lower_mark_eV": -6.2, "upper_mark_eV": -0.4}, "Ti 3d": {"electrons_per_atom": 3.0, "centre_eV": -1.53, "lower_mark_eV": -4.7, "upper_mark_eV": -0.3}, "As 4s": {"electrons_per_atom": 1.5, "centre_eV": -12.21, "lower_mark_eV": -12.8, "upper_mark_eV": -9.9}, "As 4p": {"electrons_per_atom": 3.8, "centre_eV": -4.39, "lower_mark_eV": -5.9, "upper_mark_eV": -2.5}}, "states_at_the_fermi_level_per_eV_per_atom": 0.64, "mean_states_per_eV_per_atom_in_ranges_from_the_fermi_level": {"−1.5 to 0 eV": 0.94, "−0.3 to 0 eV": 0.69, "0 to 0.3 eV": 0.7, "0 to 1.5 eV": 0.75}, "shares_at_the_fermi_level_percent": {"Ti 3d": 66, "Hf 5d": 24, "As 4p": 3, "the rest": 7}, "states_at_the_fermi_level_per_eV_per_atom_of_its_element": {"Hf 5d": 0.55, "Ti 3d": 0.99, "As 4s": 0.008, "As 4p": 0.062}}, "ground_state": {"method": "r²SCAN", "program": "our DFT code", "energy_above_hull_meV_per_atom": 74, "magnetic_order": "antiferromagnetic"}, "notes_on_the_results": {"notes": ["Within 1.5 eV of the Fermi level the density of states, per eV and atom and averaged over about 0.1 eV, is highest (1.22) at −0.65 eV. It stays above half of that from −1.88 to +0.38 eV, which reaches beyond those 1.5 eV. Within 1.5 eV of the Fermi level it is lowest (0.57) at +0.45 eV."]}, "run_times": {"this_property": ["Our DFT code, r²SCAN single point with density of states (14 atoms, 288 k-points, 1,540-point k-mesh for the density of states, spin-polarised): 3.6 min on 16 vCPUs (AMD EPYC)."]}}